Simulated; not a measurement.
{"material": "amorphous Ga₀.₇Zr₀.₃O₁.₄₁N₀.₁₆ on GaN", "family": "amorphous insulators on GaN and silicon carbide", "design": {"channel": "GaN", "host": "Ga", "guest": "Zr", "share": 0.3, "nitrogen": 0.1}, "what": "one cell of amorphous Ga₀.₇Zr₀.₃O₁.₄₁N₀.₁₆", "formula": "Ga31Zr13N7O62", "method": "Quenched from the melt with the learned potential PET-MAD, which also gave the vibrations, and relaxed with its cell in r²SCAN (our DFT code). The gap with vibrations is from one snapshot, so its difference from the gap at rest is noisy. A gap is at Γ. It passes over one filled level for every 20 anions, and up to as many empty ones that are spread over fewer than ten atoms. The optical permittivity is from r²SCAN in VASP.", "check_against_measurements": {"summary": "Barriers for holes were compared with 18 photoemission values from three groups, mostly of simple oxides on GaN. A change of insulator within one group's values was 0.63 eV off, against 1.03 eV for predicting no change, but among the metal oxides alone it was hardly better than predicting no change. Barriers for electrons failed the same check (1.6 eV off, no better than no change), and oxynitrides, the interface's own dipole and the other properties are unchecked.", "properties": {"barrier for holes": {"bar": "missed, with an error in a change of 0.63 eV, where 0.5 was allowed and predicting no change gives 1.03", "least_change_taken_as_resolved": "0.65 eV"}}, "failed": {"barrier for electrons": "an error in a change of 1.63 eV, against a bar of 0.50 and 1.60 for predicting no change"}}, "known_limit": "Against 12 measured cases on GaN and SiC, ten of this method's conduction edges were within about 0.8 eV, as often high as low. MgO's was about 3 eV too low, and that of an oxide of Al and Ti 1.5 eV too high. So a change in the barrier for electrons between insulators was no better than predicting none.", "caveats": ["By our own rule, a cell is partly crystallised if its cations' strongest Bragg peak is over half a perfect crystal's. Glassy ones have 0.15 to 0.4 of it, and some lie between.", "The hybrid's gaps of these glasses can miss those of real films by about 2 eV either way. Silica's is 9.9 eV against a measured 8.9 (Afanas'ev and Stesmans, 2000), and MgO's barriers on GaN are 2.3 eV for holes and 0.1 for electrons, against a measured 1.2 and 2.8 (Supardan and colleagues, 2019)."], "quench_ps": 14.7, "partly_crystallised": false, "density_g_cm3": 5.286, "optical_permittivity_zz": 4.007, "gap_ev": {"r2scan": 3.167, "hse06": 4.139, "dielectric_dependent_pbe0": 4.87, "dielectric_dependent_pbe0_with_vibrations": 4.654}, "cations": {"Ga": {"anions_around": 4.323, "median_bond_angstrom": 1.89}, "Zr": {"anions_around": 6.385, "median_bond_angstrom": 2.148}}, "largest_force_left_ev_angstrom": 0.057, "structure_from_learned_potential": {"lattice_angstrom": [[11.169, 0.0, 0.0], [0.0, 11.169, 0.0], [0.0, 0.0, 11.169]], "sites_fractional": [["O", 0.135, 0.2605, 0.0174], ["O", 0.9891, 0.0275, 0.9783], ["O", 0.9119, 0.9163, 0.3266], ["O", 0.605, 0.2408, 0.9505], ["Ga", 0.0203, 0.9781, 0.818], ["Ga", 0.2618, 0.9818, 0.9171], ["Ga", 0.8119, 0.0097, 0.9729], ["Ga", 0.4595, 0.8058, 0.2373], ["O", 0.233, 0.0321, 0.0727], ["O", 0.6587, 0.9671, 0.3626], ["N", 0.17, 0.267, 0.343], ["Ga", 0.5405, 0.8383, 0.8708], ["Zr", 0.9618, 0.7316, 0.2886], ["O", 0.5987, 0.3708, 0.6103], ["O", 0.1584, 0.3908, 0.8038], ["Zr", 0.9226, 0.9107, 0.5084], ["Ga", 0.4219, 0.5443, 0.7987], ["O", 0.361, 0.4432, 0.9274], ["O", 0.8086, 0.5067, 0.5826], ["Ga", 0.6907, 0.7887, 0.121], ["O", 0.6025, 0.8413, 0.7174], ["Ga", 0.5796, 0.3905, 0.4464], ["O", 0.4491, 0.4787, 0.3987], ["Ga", 0.6616, 0.5689, 0.9449], ["O", 0.0119, 0.0667, 0.4867], ["O", 0.1435, 0.8651, 0.8794], ["Ga", 0.9989, 0.1763, 0.0432], ["O", 0.3535, 0.6682, 0.3021], ["O", 0.5216, 0.0334, 0.5485], ["O", 0.1908, 0.4962, 0.4831], ["O", 0.0651, 0.9136, 0.656], ["N", 0.3375, 0.5402, 0.6608], ["O", 0.5449, 0.9041, 0.1281], ["Ga", 0.7101, 0.4587, 0.7082], ["O", 0.9542, 0.6612, 0.9421], ["O", 0.835, 0.1921, 0.0169], ["N", 0.0641, 0.8058, 0.1389], ["O", 0.7621, 0.9424, 0.577], ["O", 0.06, 0.1167, 0.1953], ["Ga", 0.7614, 0.8667, 0.7276], ["Ga", 0.2164, 0.7476, 0.227], ["Ga", 0.4591, 0.3113, 0.9277], ["O", 0.0237, 0.7633, 0.4741], ["Zr", 0.1728, 0.441, 0.9896], ["O", 0.4088, 0.2415, 0.776], ["O", 0.1963, 0.0875, 0.8009], ["O", 0.9754, 0.119, 0.7218], ["O", 0.5226, 0.7077, 0.5183], ["Ga", 0.3644, 0.6824, 0.0066], ["O", 0.2665, 0.778, 0.5375], ["Zr", 0.252, 0.2017, 0.1667], ["Ga", 0.7222, 0.6212, 0.3166], ["Zr", 0.9895, 0.193, 0.3578], ["O", 0.9476, 0.3591, 0.3013], ["O", 0.3324, 0.8001, 0.1165], ["O", 0.811, 0.3387, 0.7796], ["O", 0.4287, 0.7058, 0.8588], ["Ga", 0.1756, 0.4935, 0.6597], ["Ga", 0.2396, 0.2481, 0.768], ["O", 0.4406, 0.9012, 0.3777], ["Zr", 0.372, 0.6184, 0.4987], ["Ga", 0.8462, 0.418, 0.4405], ["O", 0.3678, 0.1197, 0.2736], ["Ga", 0.7543, 0.3154, 0.9337], ["O", 0.2544, 0.0521, 0.5223], ["N", 0.7069, 0.4554, 0.3474], ["O", 0.1907, 0.8955, 0.3091], ["Zr", 0.5214, 0.1006, 0.3618], ["O", 0.1168, 0.6226, 0.2644], ["N", 0.8239, 0.6697, 0.1801], ["O", 0.6344, 0.2423, 0.3851], ["Ga", 0.1229, 0.7572, 0.6164], ["Ga", 0.8849, 0.5531, 0.0687], ["O", 0.3889, 0.2002, 0.0332], ["O", 0.4331, 0.2371, 0.4869], ["Ga", 0.117, 0.0845, 0.6218], ["O", 0.7898, 0.9269, 0.1165], ["N", 0.7494, 0.4508, 0.0394], ["O", 0.8313, 0.1606, 0.2666], ["O", 0.479, 0.5913, 0.0811], ["Ga", 0.1132, 0.9607, 0.1633], ["Ga", 0.8494, 0.2147, 0.6679], ["Zr", 0.6974, 0.3009, 0.2143], ["Ga", 0.088, 0.7476, 0.9856], ["Ga", 0.9035, 0.6388, 0.5416], ["Ga", 0.7804, 0.0052, 0.2605], ["O", 0.2084, 0.6272, 0.9817], ["O", 0.795, 0.7259, 0.4311], ["O", 0.6116, 0.132, 0.1876], ["Zr", 0.5288, 0.0652, 0.0378], ["Ga", 0.2704, 0.2175, 0.4679], ["O", 0.0254, 0.4712, 0.0799], ["O", 0.4236, 0.9573, 0.9071], ["Ga", 0.2856, 0.9154, 0.4408], ["O", 0.5733, 0.4791, 0.8293], ["N", 0.0529, 0.6127, 0.6752], ["O", 0.8919, 0.2736, 0.5157], ["O", 0.8701, 0.7553, 0.667], ["Ga", 0.9224, 0.6385, 0.7837], ["Zr", 0.1066, 0.4553, 0.3317], ["O", 0.7701, 0.5814, 0.8087], ["O", 0.9543, 0.5508, 0.4048], ["O", 0.6038, 0.7218, 0.2548], ["Zr", 0.5355, 0.1935, 0.6439], ["O", 0.2621, 0.4119, 0.1643], ["O", 0.6496, 0.737, 0.9664], ["Zr", 0.4205, 0.4926, 0.2149], ["Zr", 0.5973, 0.8707, 0.5118], ["O", 0.5325, 0.3627, 0.1858], ["O", 0.697, 0.1539, 0.6841], ["O", 0.1832, 0.2467, 0.6113], ["O", 0.6509, 0.9963, 0.9242], ["O", 0.8626, 0.9158, 0.8417]]}, "structure_after_r2scan": {"lattice_angstrom": [[11.19, 0.182, 0.205], [0.182, 11.177, 0.031], [0.205, 0.031, 11.153]], "sites_fractional": [["O", 0.1347, 0.2623, 0.0271], ["O", 0.964, 0.0557, 0.9685], ["O", 0.9133, 0.9151, 0.3332], ["O", 0.6103, 0.2513, 0.9567], ["Ga", 0.0192, 0.9813, 0.8192], ["Ga", 0.2634, 0.9816, 0.9172], ["Ga", 0.8095, 0.9946, 0.9725], ["Ga", 0.4547, 0.8056, 0.2362], ["O", 0.2343, 0.0308, 0.0734], ["O", 0.6603, 0.9564, 0.354], ["N", 0.1769, 0.2601, 0.3421], ["Ga", 0.5307, 0.8313, 0.8643], ["Zr", 0.9572, 0.7323, 0.2871], ["O", 0.6037, 0.3665, 0.6066], ["O", 0.1611, 0.385, 0.8073], ["Zr", 0.9344, 0.9202, 0.5146], ["Ga", 0.419, 0.5411, 0.7899], ["O", 0.3589, 0.4423, 0.9193], ["O", 0.8028, 0.5091, 0.5817], ["Ga", 0.6848, 0.7911, 0.1215], ["O", 0.6052, 0.845, 0.7157], ["Ga", 0.5825, 0.3854, 0.4426], ["O", 0.4529, 0.4769, 0.3948], ["Ga", 0.643, 0.5748, 0.9496], ["O", 0.0278, 0.068, 0.4854], ["O", 0.1378, 0.8749, 0.8895], ["Ga", 0.993, 0.1883, 0.0569], ["O", 0.3492, 0.663, 0.303], ["O", 0.534, 0.0304, 0.5427], ["O", 0.1816, 0.4873, 0.488], ["O", 0.0696, 0.9099, 0.6566], ["N", 0.3377, 0.5317, 0.6544], ["O", 0.5442, 0.9074, 0.1342], ["Ga", 0.7083, 0.4603, 0.7106], ["O", 0.9442, 0.678, 0.9438], ["O", 0.8382, 0.2457, 0.0601], ["N", 0.0669, 0.809, 0.1434], ["O", 0.7673, 0.9442, 0.5714], ["O", 0.0608, 0.1156, 0.1978], ["Ga", 0.7606, 0.8774, 0.7265], ["Ga", 0.2155, 0.7419, 0.2273], ["Ga", 0.4633, 0.3118, 0.9196], ["O", 0.0126, 0.7593, 0.476], ["Zr", 0.1721, 0.4399, 0.9901], ["O", 0.4158, 0.2374, 0.7713], ["O", 0.1993, 0.0865, 0.8003], ["O", 0.9758, 0.1142, 0.7163], ["O", 0.5209, 0.705, 0.524], ["Ga", 0.3612, 0.675, 0.0024], ["O", 0.2593, 0.7704, 0.534], ["Zr", 0.2543, 0.1992, 0.1661], ["Ga", 0.7148, 0.6165, 0.3117], ["Zr", 0.993, 0.1941, 0.362], ["O", 0.9587, 0.3626, 0.3059], ["O", 0.3355, 0.7924, 0.1151], ["O", 0.8099, 0.338, 0.7819], ["O", 0.4242, 0.7023, 0.8514], ["Ga", 0.176, 0.4898, 0.6642], ["Ga", 0.2468, 0.2444, 0.7673], ["O", 0.4427, 0.8948, 0.3803], ["Zr", 0.3769, 0.6183, 0.4976], ["Ga", 0.8468, 0.421, 0.4398], ["O", 0.3859, 0.1133, 0.2524], ["Ga", 0.755, 0.3308, 0.9407], ["O", 0.263, 0.0478, 0.5237], ["N", 0.7111, 0.4503, 0.3443], ["O", 0.1966, 0.8924, 0.3111], ["Zr", 0.5265, 0.0962, 0.3575], ["O", 0.114, 0.6196, 0.2608], ["N", 0.8208, 0.6751, 0.1834], ["O", 0.6366, 0.2354, 0.384], ["Ga", 0.1156, 0.7479, 0.6162], ["Ga", 0.8749, 0.5628, 0.0618], ["O", 0.3898, 0.2031, 0.0266], ["O", 0.434, 0.2317, 0.4814], ["Ga", 0.1251, 0.083, 0.6244], ["O", 0.7938, 0.9201, 0.1187], ["N", 0.739, 0.4676, 0.0414], ["O", 0.8381, 0.1571, 0.2787], ["O", 0.4815, 0.5789, 0.0646], ["Ga", 0.12, 0.9596, 0.1727], ["Ga", 0.8496, 0.2155, 0.6702], ["Zr", 0.7072, 0.2977, 0.2087], ["Ga", 0.0823, 0.7487, 0.9879], ["Ga", 0.8757, 0.6491, 0.5355], ["Ga", 0.7859, 0.0058, 0.2602], ["O", 0.2055, 0.628, 0.9826], ["O", 0.7626, 0.7272, 0.4331], ["O", 0.6287, 0.1267, 0.1848], ["Zr", 0.5294, 0.0703, 0.0455], ["Ga", 0.2732, 0.2158, 0.4689], ["O", 0.0171, 0.4785, 0.0632], ["O", 0.4264, 0.9568, 0.91], ["Ga", 0.2873, 0.9089, 0.4437], ["O", 0.5718, 0.4826, 0.8244], ["N", 0.059, 0.6121, 0.6924], ["O", 0.8941, 0.2764, 0.5184], ["O", 0.8652, 0.755, 0.6662], ["Ga", 0.9175, 0.6407, 0.7862], ["Zr", 0.112, 0.4548, 0.3358], ["O", 0.7682, 0.5808, 0.812], ["O", 0.945, 0.5593, 0.4033], ["O", 0.5907, 0.7055, 0.2424], ["Zr", 0.5438, 0.1894, 0.6356], ["O", 0.2627, 0.4148, 0.1672], ["O", 0.6404, 0.7449, 0.9653], ["Zr", 0.4237, 0.4892, 0.2114], ["Zr", 0.6077, 0.8604, 0.5056], ["O", 0.5364, 0.3582, 0.1888], ["O", 0.7025, 0.149, 0.6853], ["O", 0.1864, 0.2443, 0.6142], ["O", 0.6559, 0.0105, 0.9286], ["O", 0.8668, 0.9091, 0.839]]}, "run_times": ["r²SCAN and HSE06 on the channel's crystal in our DFT code (4 atoms): 11 s on 16 vCPUs (Intel Xeon).", "melt, quench and vibrations of the glass with PET-MAD, 6 runs (113 atoms): 1,336 to 2,490 s each on 4 vCPUs (AMD EPYC, Intel Xeon).", "r²SCAN relaxation of the glass in our DFT code, 6 runs (113 atoms): 384 to 1,225 s each on 16 vCPUs (Intel Xeon).", "levels of the glass in our DFT code, once with HSE06 and twice with dielectric-dependent PBE0, 6 runs (113 atoms): 429 to 1,126 s each on 16 vCPUs (Intel Xeon).", "melt and quench of the insulator on the channel with PET-MAD, 10 runs (295 atoms): 810 to 1,778 s each on 16 vCPUs (AMD EPYC, Intel Xeon).", "r²SCAN relaxation of the stack in our DFT code, 10 runs (385 atoms): 361 to 1,089 s each on 16 vCPUs (Intel Xeon)."]}